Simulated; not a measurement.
{"formula": "RhZn3", "space_group": "P6_3/mmc", "property": "Bader charges", "method": {"name": "r²SCAN, with Bader's analysis of the density", "program": "our DFT code", "known_error": "In our tests on over 100 crystals, our DFT code's and VASP's mean charges of an element differed by 0.01 e in the median, and by about 0.3 e at most, in perchlorates, where our DFT code's match a calculation with all the electrons."}, "notes": ["A Bader charge is not an oxidation state: in a salt it's usually smaller, and in an alloy it also counts how the atoms share the space.", "Our own script averages the atoms' charges, and gives any maximum of the density on a bond between two like atoms of a non-metal or metalloid to those atoms.", "Electrons between the atoms, as in an electride, count as an atom's unless the density has a maximum there."], "caution": "The crystal's structure or ground state is in some doubt; see the notes after the results.", "structure": {"cell": {"a": 5.357, "c": 4.327}, "sites": [["Rh", "2c", "1/3", "2/3", 0.25], ["Zn", "6h", 0.8313, 0.6626, 0.25]], "relaxed_in": "r²SCAN", "starting_structure": "a calculated one from the Alexandria database"}, "values": {"mean_charges_e": {"Rh": -0.71, "Zn": 0.24}, "mean_basin_volumes_Å3": {"Rh": 17.4, "Zn": 12.1}}, "ground_state": {"method": "r²SCAN", "program": "our DFT code", "energy_above_hull_meV_per_atom": 30, "magnetic_order": "none"}, "notes_on_the_results": {"notes": ["The remaining notes are on the crystal's structure and ground state.", "The crystal lies 30 meV per atom above another structure of this formula, one from Alexandria in space group I4/mmm."]}, "run_times": {"this_property": ["Our DFT code, r²SCAN single point with Bader charges (8 atoms, 972 k-points): 29 s on 4 vCPUs (Intel Xeon)."]}}